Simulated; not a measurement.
{"formula": "NpSnCl6", "space_group": "R-3", "property": "magnetic ground state among collinear orders", "method": {"name": "r²SCAN+rVV10", "program": "dft", "known_error": "On compounds of Ce, Yb and the actinides in our tests, it told rightly whether a magnet has a net moment or is an antiferromagnet in 29 of 41, and gave moments to 30 of 43 that have no magnetic order."}, "notes": ["The moments are spins alone, and a site's is that within a sphere whose radius is about 0.4 of its atom's shortest bond.", "The values with spin–orbit coupling rest on a further run, with no atom moved and the spins started along c. All the others leave it out. A small change in an actinide's spin doesn't show that the coupling matters little.", "A partly filled 5f shell has several states in r²SCAN, and a calculation can end in one that is up to 0.1 eV per atom above the lowest, with another gap and another ranking of the magnetic orders.", "The moments on neptunium are the spins alone, without the orbital moment, which opposes the spin and is usually as large or larger. The real moments on neptunium, and their order, may be quite different, or they may vanish.", "r²SCAN puts the filled 5f levels of neptunium too high and the empty ones too low, so the real gap may be much wider than r²SCAN's, as it was by 1.5 to 2 eV in our tests of three dioxides."], "caution": "Some of these results are doubtful; see the notes after them.", "values": {"magnetic_order": "ferromagnetic", "kind_of_order_is_decided_in_this_method": false, "net_moment_μB_per_formula_unit": 3.0, "magnetisation_T": 0.15, "site_moments_μB": {"Np": 2.88}, "with_spin_orbit": {"sizes_of_spin_moments_μB": {"Np": 2.73}, "net_spin_moment_μB_per_formula_unit": 2.87}, "without_it_on_the_same_k_points": {"sizes_of_spin_moments_μB": {"Np": 2.88}, "net_spin_moment_μB_per_formula_unit": 3.0}, "list_of_orders": [{"order": "parallel spins", "energy_meV_per_magnetic_atom": 0}, {"order": "spins opposed in 2/3 of the Np–Np pairs at 6.57 Å and 2/3 at 7.26 Å", "energy_meV_per_magnetic_atom": 0.4}, {"order": "spins opposed in none of the Np–Np pairs at 6.57 Å and all at 7.26 Å", "energy_meV_per_magnetic_atom": 0.6}, {"order": "spins opposed in 2/3 of the Np–Np pairs at 6.57 Å and 1/3 at 7.26 Å", "energy_meV_per_magnetic_atom": 0.9}]}, "structure": {"cell": {"a": 6.567, "c": 18.584}, "sites": [["Np", "3a", 0, 0, 0], ["Sn", "3b", 0, 0, 0.5], ["Cl", "18f", 0.0216, 0.3359, 0.9192]], "relaxed_in": "r²SCAN+rVV10", "starting_structure": "a calculated one from the Open Quantum Materials Database"}, "ground_state": {"method": "r²SCAN+rVV10", "program": "dft", "energy_above_hull_meV_per_atom": 53}, "notes_on_the_results": {"notes": ["By their coarse meshes of k-points, the list's energies can be several meV off.", "The lowest orders that were compared lie within 1 meV per magnetic atom of each other, so in this method the crystal would order only below about 10 K, if at all, unless other pairs of spins couple more strongly.", "The magnetic order is undecided, since the lowest states are too close to rank with confidence. One of them has opposed spins and no net moment, and the values are for another.", "This is the lowest state found from five collinear starts. The list's distances and energies, per Np, are from rougher runs with fewer k-points, on the structure relaxed from parallel spins. With the full k-points, and relaxed only where that promised a gain, the best other state lies 0.4 meV per Np higher. The gap depends on the order: in r²SCAN+rVV10 and on the same k-points, another state, with opposed spins and no net moment, has a gap that is 0.09 eV wider. In the rougher runs, an opposed order at +0.6 meV per Np has a gap in r²SCAN+rVV10 that is 0.21 eV wider than parallel spins'. The list leaves out the state without moments, which lies at +2426."]}}